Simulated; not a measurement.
{"formula": "AuSnS2", "space_group": "R-3m", "property": "relaxed structure and formation energy", "method": {"name": "r²SCAN+rVV10", "program": "our DFT code"}, "notes": ["A learned potential took the relaxation's first steps, and DFT finished it. No distortion of lower symmetry was looked for, except any that an order of spins or orbitals brings, so the crystal may be unstable against one.", "The values with spin–orbit coupling rest on a further run, with no atom moved. All the others leave it out. In our tests on six compounds, our DFT code and VASP differed by 0.01 eV per atom on average in the coupling's effect on the formation energy.", "The hull is built from a list of measured and predicted phases of these elements, in the same method. Most of those were relaxed by a learned potential and then loosely by DFT, which in a few left the potential's cell as it was.", "In our tests the cohesive energies of 22 transition metals missed by 0.4 eV per atom on average, and a compound carries its elements' errors in proportion.", "The states at the Fermi level are averaged over about 0.1 eV.", "The formation energy is relative to fcc Au, grey Sn and orthorhombic S₈.", "Our list of phases has no other structure of this formula, so none was compared."], "structure": {"cell": {"a": 3.994, "c": 22.044}, "sites": [["Au", "3a", 0, 0, 0], ["Sn", "3b", 0, 0, 0.5], ["S", "6c", 0, 0, 0.1023]], "relaxed_in": "r²SCAN+rVV10", "before_relaxation": {"source": "a calculated one from the Alexandria database", "space_group": "R-3m", "cell": {"a": 4.14, "c": 21.979}, "sites": [["Au", "3a", 0, 0, 0], ["Sn", "3b", 0, 0, 0.5], ["S", "6c", 0, 0, 0.1037]]}}, "values": {"formation_energy_eV_per_atom": -0.217, "energy_above_hull_meV_per_atom": 174, "cohesive_energy_eV_per_atom": 3.58, "band_gap_eV": 0.0, "states_at_fermi_level_per_eV_per_atom": 0.43, "unenhanced_sommerfeld_coefficient_mJ_per_K2_per_mol_of_atoms": 1.01, "density_g_per_cm3": 6.21, "volume_Å3_per_atom": 25.37, "magnetic_order": "none", "formation_energy_with_spin_orbit_eV_per_atom": -0.203, "band_gap_with_spin_orbit_eV": 0.0, "states_at_fermi_level_with_spin_orbit_per_eV_per_atom": 0.42, "dimensions_of_bonding": 3, "is_polar": false, "nearest_neighbours_Å": {"Au–S": 2.26, "Sn–S": 2.71}, "neighbours": {"Au": "2 S at 2.26 Å (180° apart)", "Sn": "6 S at 2.71 Å [SnS₆ octahedron, angles 85 to 95°]", "S": "1 Au at 2.26 Å and 3 Sn at 2.71 Å"}, "shortest_distances_of_other_pairs_Å": {"Au–Au": 3.99, "Sn–Sn": 3.99}, "lowest_mixture_of_other_formulas": [{"formula": "SnS2", "space_group": "P-3m1", "share_of_atoms": 0.75, "formation_energy_eV_per_atom": -0.521, "structure_is_from": "the Materials Project"}, {"formula": "Au", "share_of_atoms": 0.25}], "energy_above_that_mixture_meV_per_atom": 174}, "notes_on_the_results": {"notes": ["Through its 6 S, Sn shares edges with 6 Sn. That count leaves out Au.", "No lower state came from starting with parallel or opposed spins. The first, coarse run had moments, which died in the relaxation."], "on_the_method": {"known_error": "On compounds with a large volume per atom in our tests, it missed measured formation enthalpies by 0.06 eV per atom and volumes by 1.7% on average. Its competing phases and elements may have used any of our builds. Put on one zero, their energies agreed within 0.13 meV per atom in nine of ten, but about one magnetic run in fifty ended in another state."}}, "run_times": {"relaxation_and_ground_state": ["The learned potential PET-MAD, first guess at the structure, which DFT may not use (4 atoms): 9 s on 4 vCPUs (Intel Xeon).", "Our DFT code, r²SCAN+rVV10 single point, 6 runs: from 8 s (4 atoms, 100 k-points, spin-polarised) to 22 s (8 atoms, 196 k-points, spin-polarised, light settings) on 4 vCPUs (Intel Xeon), summing to 75 s.", "Our DFT code, r²SCAN+rVV10 single point, 2 runs (8 atoms, 196 k-points, spin-polarised, light settings): 12 to 14 s each on 16 vCPUs (Intel Xeon).", "Our DFT code, r²SCAN+rVV10 relaxation, 2 runs (4 atoms): 14 s (392 k-points, spin-polarised, 6 steps) and 14 s (2,646 k-points, 5 steps) on 16 vCPUs (Intel Xeon).", "Our DFT code, r²SCAN+rVV10 single point with band energies (4 atoms, 500 k-points, bands at 276 k-points): 18 s on 4 vCPUs (Intel Xeon).", "Our DFT code, r²SCAN+rVV10 single point with density of states (4 atoms, 1,350 k-points): 24 s on 4 vCPUs (Intel Xeon).", "Our DFT code, r²SCAN+rVV10+SOC single point with density of states (4 atoms, 1,350 k-points): 19 s on 16 vCPUs (Intel Xeon).", "Together these used 28 vCPU-minutes."]}}